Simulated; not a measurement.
{"formula": "B2AsP", "space_group": "P-4m2", "property": "point defect", "of": {"defect": "As on B's site"}, "method": {"name": "r²SCAN supercell at one k-point, searched from several starting structures in PBEsol, corrected for its size, and set against HSE06's band edges", "program": "VASP 6.6.1, with our DFT code for the band edges and the permittivity, and pydefect 0.10.1 for the correction"}, "notes": ["Charges from +2 to −2 were calculated, in a supercell of 68 atoms whose images lie 9.9 Å apart. There, at one mean-value k-point, away from Γ, VASP relaxed 18 defect structures with PBEsol, and then, with r²SCAN, the best at each charge that the defect held. A relaxation stops, often at its first step in the second functional, once it is predicted to gain under 4 meV more in the first or 8 meV in the second, and that gain is counted. One that runs out of steps may have up to 50 meV left. The size correction (after Kumagai and Oba) uses a static permittivity of 9.1 to 9.2 by axis.", "The remaining notes are on the crystal's structure and ground state.", "The gap in r²SCAN is typically 20 to 30% too narrow, by our tests."], "caution": "Some of these results are doubtful; see the notes after them.", "values": {"host_band_gap_eV": 1.8, "stable_charges": [2, 1, 0], "transition_levels": [{"charges": "+2/+1", "above_valence_band_eV": 0.85, "below_conduction_band_eV": 0.96}, {"charges": "+1/0", "above_valence_band_eV": 1.38, "below_conduction_band_eV": 0.43}], "formation_energy_with_fermi_level_at_valence_band_top_eV": {"+2": 2.11, "+1": 2.96, "0": 4.34, "-1": 6.71}, "formation_energy_with_fermi_level_in_mid_gap_eV": 3.86, "growth_for_these_energies": {"favours_the_defect": "most", "chemical_potentials_from_elements_at_0_K_eV": {"As": 0.0, "B": -0.26}, "in_equilibrium_with": ["the phases into which the crystal would decompose, in its place", "elemental As", "solid BP from the Materials Project", "solid B₆P from the Materials Project"]}, "unpaired_electrons": {"+2": 0, "+1": 1, "0": 0}, "capture_of_a_carrier": {"charge_before": 2, "captures": "electron", "zero_phonon_line_eV": 0.96, "relaxation_energy_eV": 0.19, "mean_phonon_energy_meV": 46, "huang_rhys_factor": 4.2, "classical_barrier_to_nonradiative_capture_eV": 0.78, "emission_peak_if_radiative_eV": 0.77, "emission_width_at_300_K_eV": 0.26}}, "structure": {"cell": {"a": 3.293, "c": 4.661}, "sites": [["B", "2g", 0, 0.5, 0.2624], ["As", "1a", 0, 0, 0], ["P", "1c", 0.5, 0.5, 0.5]], "relaxed_in": "r²SCAN", "starting_structure": "a calculated one from the Alexandria database"}, "ground_state": {"method": "r²SCAN", "program": "our DFT code", "energy_above_hull_meV_per_atom": 29, "magnetic_order": "none"}, "notes_on_the_results": {"notes": ["Aligned by the mean electrostatic potential, HSE06's valence-band top lies 0.34 eV below r²SCAN's, and its conduction-band bottom 0.16 eV above r²SCAN's, whose gap is 1.31 eV with the supercell's settings. Unless it is said below, a deep level stays put while those edges move, so its depth changes by that edge's shift.", "At a charge of +2, it has 2 P at 2.24 Å and 2 As at 2.30 Å, where B had 2 P at 1.98 Å and 2 As at 2.05 Å. At a charge of +1, with one unpaired electron and 57% of the atoms' spin on two P and one As, it has 2 P at 2.30 Å and 2 As at 2.32 Å, where B had 2 P at 1.98 Å and 2 As at 2.05 Å. At a charge of 0, it has 2 P at 2.32 to 2.39 Å and 2 As at 2.34 Å, where B had 2 P at 1.98 Å and 2 As at 2.05 Å.", "These energies put the crystal 29 meV per atom above its competing phases of other formulas, which is within the functional's error, so it is taken as level with them, which narrows the chemical potentials' range or fixes them.", "At a charge of +2 the defect can capture an electron from the conduction-band bottom, which frees 0.96 eV. The atoms then move, by 1.2 amu^½ Å in mass-weighted distance, and give 0.19 eV to phonons, so the emission peaks at 0.77 eV. By the forces that set off that motion, the phonons' mean energy is 46 meV, and so the Huang–Rhys factor is 4.2. That makes the band 0.22 eV wide at half its height in the cold, and 0.26 eV at 300 K. The two states' parabolas cross 0.78 eV up, which is the classical barrier to capture without light. Any error in HSE06's gap passes into these energies. Stiff modes rule the phonons' mean energy, so the Huang–Rhys factor is a lower bound. In our tests in GaN, this method's emission peaks were 0.15 to 0.9 eV too low.", "With the Fermi level at the valence-band top, the formation energy is 9.47 eV at a charge of −2. By these runs that charge is never stable, and in a larger cell the defect may not keep it.", "The supercell's shape and volume were held, and the strain around this As reaches its images, so the formation energies may be too high or too low.", "At a charge of −1, where it isn't stable, the last carriers may be the band's own, which only so small a cell holds near the defect. Only the nearest neighbours are listed, so longer bonds may be left out."], "on_the_method": {"known_error": "This sort of defect wasn't checked systematically, but donors' levels deeper than 0.1 eV were 0.4 eV from measured ones on average, and anion vacancies' 0.6 eV; formation energies were 0.5 eV off for Schottky and Frenkel pairs, nearly all in halides, and a like calculation of neutral oxygen vacancies was 0.8 eV off."}}, "run_times": {"this_property": ["Our DFT code, r²SCAN single point (4 atoms, 245 k-points): 5 s on 4 vCPUs (Intel Xeon).", "Our DFT code, HSE06 single point with band energies (4 atoms, 256 k-points, bands at 3 k-points): 16 s on 16 vCPUs (Intel Xeon).", "Our DFT code, r²SCAN single point with band energies (4 atoms, 567 k-points, bands at 4 k-points): 7 s on 4 vCPUs (Intel Xeon).", "Our DFT code, r²SCAN DFPT Γ-point phonons, permittivity and Born charges with their ground state (4 atoms, 490 k-points, 1,690-point k-mesh for the density and further k-points of its own for the field's response): 53 s on 4 vCPUs (AMD EPYC).", "pydefect, finite-size charge corrections, 19 runs: 2 to 3 s each on 4 vCPUs (AMD EPYC), summing to 48 s.", "Its runs, timed or not, include those on the perfect crystal, and any on an element, but not those behind its hull of competing phases."]}}